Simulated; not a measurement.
{"formula": "Mg3ZnO4", "space_group": "Pmmm", "property": "point defect", "of": {"defect": "Al on Mg's site", "site": ["Mg", "1a", 0, 0, 0]}, "method": {"name": "r²SCAN supercell at one k-point, searched from several starting structures in PBEsol, corrected for its size, and set against HSE06's band edges", "program": "VASP 6.6.1, with our DFT code for the band edges and the permittivity, and pydefect 0.10.1 for the correction"}, "notes": ["Charges from +1 to −1 were calculated, in a supercell of 96 atoms whose images lie 10.3 Å apart. There, at one mean-value k-point, away from Γ, VASP relaxed eleven defect structures with PBEsol, and then, with r²SCAN, the best at each charge that the defect held. A relaxation stops, often at its first step in the second functional, once it is predicted to gain under 4 meV more in the first or 8 meV in the second, and that gain is counted. One that runs out of steps may have up to 50 meV left. The size correction (after Kumagai and Oba) uses a static permittivity of 11.9 to 13.0 by axis. Of two sites it is on the one that is lowest at a charge of +1, by 0.19 eV in PBEsol. Its other charges were started only there, and on another site its levels may differ.", "The remaining notes are on the crystal's structure and ground state.", "The gap in r²SCAN is typically 20 to 30% too narrow, by our tests."], "caution": "Some of these results are doubtful; see the notes after them.", "values": {"host_band_gap_eV": 4.88, "stable_charges": [1, 0], "transition_levels": [{"charges": "+1/0", "above_valence_band_eV": 4.85, "below_conduction_band_eV": 0.03, "kind": "shallow donor"}], "formation_energy_with_fermi_level_at_valence_band_top_eV": {"+1": -2.35, "0": 2.5}, "formation_energy_with_fermi_level_in_mid_gap_eV": 0.09, "growth_for_these_energies": {"favours_the_defect": "most", "chemical_potentials_from_elements_at_0_K_eV": {"Al": -3.59, "Mg": -2.67}, "in_equilibrium_with": ["the phases into which the crystal would decompose, in its place", "elemental Zn", "solid MgO from the Materials Project", "solid ZnO from the Materials Project", "solid ZnAl₂O₄ from the Materials Project"]}}, "structure": {"cell": {"a": 2.988, "b": 4.219, "c": 5.968}, "sites": [["Mg", "1a", 0, 0, 0], ["Mg", "2t", 0.5, 0.5, 0.2501], ["Zn", "1c", 0, 0, 0.5], ["O", "1e", 0, 0.5, 0], ["O", "1g", 0, 0.5, 0.5], ["O", "2s", 0.5, 0, 0.2447]], "relaxed_in": "r²SCAN", "starting_structure": "a calculated one from the Alexandria database"}, "ground_state": {"method": "r²SCAN", "program": "our DFT code", "energy_above_hull_meV_per_atom": 23, "magnetic_order": "none"}, "notes_on_the_results": {"notes": ["Aligned by the mean electrostatic potential, HSE06's valence-band top lies 0.97 eV below r²SCAN's, and its conduction-band bottom 0.17 eV above r²SCAN's, whose gap is 3.74 eV with the supercell's settings. Unless it is said below, a deep level stays put while those edges move, so its depth changes by that edge's shift.", "The level (+1/0) is shallow: no deeper state of its electron was found by a search that began in PBEsol, and a hydrogen-like model with a calculated band mass of 0.34 free-electron masses binds it by roughly 0.03 eV.", "At a charge of +1, it has 6 O at 1.94 to 2.00 Å, where Mg had 6 O at 2.10 Å.", "These energies put the crystal 23 meV per atom above its competing phases of other formulas, which is within the functional's error, so it is taken as level with them, which narrows the chemical potentials' range or fixes them.", "At a charge of −1 the extra electrons spread widely from each of the search's usual starting structures that settled in PBEsol, whose conduction band lies too low. So four distorted starting structures were relaxed again at a k-point where that band lies 1.02 eV higher. None gave a settled structure with those electrons localised in the gap. A DX centre isn't ruled out.", "O₂ is taken as no richer than at 1000 K and 1 bar, and all else is at 0 K. With the Fermi level less than 2.35 eV above the valence-band top its energy is below zero, so it would form until it had pushed the Fermi level back.", "Only the nearest neighbours are listed, so longer bonds may be left out. HSE06 often makes so wide a gap too narrow, by a few tenths of an eV or, in the widest, by over 2 eV, so levels may lie further from one edge or both than is given, and one just inside the true gap may be missed. The edges' error also passes into the formation energies of charged states, and of those with a shallow or localised carrier.", "Another form of this crystal is 1 meV per atom lower, so this one may be unstable to a distortion that this supercell can't hold."], "on_the_method": {"known_error": "Twenty donors' levels were 0.15 eV from measured ones on average, but the seven deeper than 0.1 eV were 0.4 off and the worst 1.4; formation energies were 0.5 eV off for Schottky and Frenkel pairs, nearly all in halides, and a like calculation of neutral oxygen vacancies was 0.8 eV off."}}, "run_times": {"this_property": ["Our DFT code, r²SCAN single point (8 atoms, 120 k-points): 6 s on 4 vCPUs (AMD EPYC).", "Our DFT code, HSE06 single point with band energies (8 atoms, 108 k-points, bands at 4 k-points): 30 s on 16 vCPUs (AMD EPYC).", "Our DFT code, r²SCAN single point with band energies (8 atoms, 256 k-points, bands at 4 k-points): 6 s on 4 vCPUs (AMD EPYC).", "Our DFT code, r²SCAN DFPT Γ-point phonons, permittivity and Born charges with their ground state (8 atoms, 120 k-points, further k-points of its own for the field's response): 13 s on 16 vCPUs (AMD EPYC).", "pydefect, finite-size charge corrections, 11 runs: 2 s each on 4 vCPUs, summing to 22 s.", "Its runs, timed or not, include those on the perfect crystal, and any on an element, but not those behind its hull of competing phases."]}}